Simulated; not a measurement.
{"formula": "ScMgZnGa", "space_group": "F-43m", "property": "orbital make-up of the electronic states", "method": {"name": "r²SCAN, with Löwdin's projections of the states", "program": "our DFT code", "known_error": "In our tests on 61 crystals, our DFT code and VASP agreed within 0.05 eV on a centre and 1 point on a share nine times in ten, but another choice of orbitals often changes a share by 10 to 60% of itself, and typically moves a centre by 0.1 eV, or by 0.3 for an early metal's d and 0.7 for a metal's p."}, "notes": ["Our DFT code projects the states on free atoms' orbitals, made orthogonal by Löwdin's method, and our own script averages over energy, so counts and shares are approximate.", "A shell's centre is the mean energy of the middle 80% of its filled states, over all its element's atoms, and its marks are the means around their 10% and 90% points. Its count includes its share of the bonds, so a formally empty shell has one too.", "In our tests against measurement (in arXiv:1505.05245 and arXiv:2007.11150), r²SCAN put the d states of Zn and Cd 1.6 to 3.2 eV too high.", "Energies are from the Fermi level, and states are counted down to −17 eV. A shell may have gaps between its marks, so its centre is a mean and needn't be a level. Weight in a distant band can pull a mark far out, and the centre too.", "Densities of states are of both spins, and are converged to about 5%, except beside narrow peaks and in dips. Those at the Fermi level are averaged over about 0.1 eV, so beside a steep edge they take in its tail.", "The rest of the states lies in shells that aren't named, such as most elements' outer s, or in no orbital, as between the atoms. Most metals' empty p shells aren't projected on, so their neighbours' counts and shares take in part of that weight.", "The d shell of Sc is wide enough to take in part of the neighbours' states, so its weight in the filled states and at the Fermi level can be too high."], "values": {"filled_shells": {"Sc 3d": {"electrons_per_atom": 2.2, "centre_eV": -2.26, "lower_mark_eV": -5.7, "upper_mark_eV": -0.5}, "Zn 3d": {"electrons_per_atom": 10.0, "centre_eV": -7.91, "lower_mark_eV": -8.0, "upper_mark_eV": -7.8}, "Ga 4s": {"electrons_per_atom": 1.4, "centre_eV": -7.03, "lower_mark_eV": -8.7, "upper_mark_eV": -3.9}, "Ga 4p": {"electrons_per_atom": 3.2, "centre_eV": -2.97, "lower_mark_eV": -6.0, "upper_mark_eV": -1.1}}, "states_at_the_fermi_level_per_eV_per_atom": 0.26, "mean_states_per_eV_per_atom_in_ranges_from_the_fermi_level": {"−1.5 to 0 eV": 0.28, "−0.3 to 0 eV": 0.19, "0 to 0.3 eV": 0.37, "0 to 1.5 eV": 0.82}, "shares_at_the_fermi_level_percent": {"Sc 3d": 53, "Ga 4p": 13, "Ga 4s": 3, "the rest": 31}, "states_at_the_fermi_level_per_eV_per_atom_of_its_element": {"Sc 3d": 0.56, "Zn 3d": 0.005, "Ga 4s": 0.031, "Ga 4p": 0.14}}, "structure": {"cell": {"a": 6.583}, "sites": [["Sc", "4a", 0, 0, 0], ["Mg", "4b", 0.5, 0.5, 0.5], ["Zn", "4c", 0.25, 0.25, 0.25], ["Ga", "4d", 0.75, 0.75, 0.75]], "relaxed_in": "r²SCAN", "starting_structure": "a calculated one from the Open Quantum Materials Database"}, "ground_state": {"method": "r²SCAN", "program": "our DFT code", "energy_above_hull_meV_per_atom": 82, "magnetic_order": "none"}, "notes_on_the_results": {"notes": ["Within 1.5 eV of the Fermi level the density of states, per eV and atom and averaged over about 0.1 eV, is highest (1.73) at +1.20 eV. Within 1.5 eV of the Fermi level it is lowest (0.16) at −0.30 eV."]}, "run_times": {"this_property": ["Our DFT code, r²SCAN single point with density of states (4 atoms, 9×9×9 k-mesh, 17×17×17 k-mesh for the density of states): 13 s on 4 vCPUs (AMD EPYC)."]}}